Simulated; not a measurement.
{"material": "amorphous Hf₇₀Ga₃₀ oxide", "nominal_atomic_percent": {"Ga": 10.53, "Hf": 24.56, "O": 64.91}, "how_its_cells_were_made": "The learned potential PET-MAD-S 1.6 cooled 6 melts of about 98 atoms (starting temperature 4200 to 4400 K) at 92 to 97 K/ps, with its pressure corrected to DFT's, to 45% of their starting temperature, and then to 300 K in a few ps. VASP, in r²SCAN+rVV10 without spin, then relaxed each glass's atoms and volume at 0 K. Springs kept the hot anions from pairing. So fast a quench leaves more disorder than a real glass has, and the composition may really crystallise or unmix.", "cell": "Number 1 of 6. One cell's values scatter about the glass's.", "atoms_in_the_cell": {"Ga": 10, "Hf": 24, "O": 63}, "structure": {"method": "A learned potential's quench, last relaxed in r²SCAN+rVV10 by our DFT code.", "cubic_cell_side_angstrom": 10.531, "positions_angstrom": {"Ga": [[9.02, 4.67, 5.55], [2.24, 10.01, 4.4], [2.68, 10.3, 1.3], [3.8, 2.83, 1.25], [0.92, 6.89, 4.36], [5.91, 0.55, 1.14], [7.53, 0.88, 6.51], [1.02, 2.08, 2.57], [8.2, 5.93, 9.29], [9.12, 9.1, 1.19]], "Hf": [[8.5, 2.07, 0.58], [9.14, 5.6, 2.17], [7.27, 7.57, 6.27], [6.11, 4.45, 2.01], [0.16, 10.48, 9.52], [4.61, 5.49, 9.4], [6.07, 3.84, 5.93], [3.79, 6.68, 5.92], [0.96, 5.2, 7.24], [7.43, 9.32, 9.12], [5.7, 9.14, 3.93], [9.57, 2.92, 8.3], [0.31, 8.41, 7.13], [2.06, 2.41, 9.49], [3.6, 8.45, 8.99], [5.59, 2.45, 9.08], [8.23, 2.37, 3.64], [3.03, 6.96, 2.22], [3.16, 3.91, 4.53], [0.51, 1.57, 5.95], [9.09, 9.72, 4.57], [4.18, 0.8, 6.55], [0.85, 7.05, 10.26], [6.05, 7.52, 1.1]], "O": [[2.72, 4.8, 6.45], [6.52, 3.57, 3.74], [5.45, 8.4, 9.86], [2.53, 5.88, 3.99], [4.43, 6.82, 7.82], [9.55, 6.01, 0.14], [7.95, 3.02, 5.74], [7.31, 1.34, 2.06], [0.95, 3.95, 8.83], [1.96, 2.76, 1.09], [1.49, 2.84, 4.19], [9.19, 1.2, 7.21], [7.22, 6.2, 2.27], [1.42, 6.15, 1.39], [2.37, 0.91, 5.76], [4.57, 5.97, 1.04], [9.7, 1.23, 4.55], [5.55, 4.22, 7.99], [9.49, 9.3, 8.42], [0.54, 9.8, 5.5], [4.87, 7.61, 2.92], [4.15, 0.95, 1.45], [8.01, 3.88, 1.45], [1.97, 0.49, 10.32], [8.74, 0.02, 10.5], [5.67, 2.95, 0.64], [6.05, 1.76, 7.14], [6.53, 5.72, 10.17], [8.95, 4.8, 8.03], [4.19, 10.23, 4.65], [4.43, 2.66, 5.44], [1.86, 7.38, 6.19], [0.23, 8.85, 0.4], [7.31, 0.48, 4.7], [9.46, 9.78, 2.74], [3.74, 1.75, 8.35], [2.75, 6.57, 9.53], [6.16, 9.45, 1.93], [1.55, 8.97, 8.72], [0.22, 6.74, 8.32], [4.1, 3.89, 2.7], [10.47, 5.86, 5.63], [2.12, 8.3, 3.62], [3.06, 8.57, 0.8], [3.72, 3.69, 9.91], [9.19, 8.17, 6.03], [4.84, 5.21, 5.09], [9.22, 4.26, 3.73], [1.78, 0.37, 2.8], [10.52, 3.48, 6.46], [7.49, 8.43, 4.35], [6.21, 0.52, 9.83], [7.77, 2.69, 9.29], [5.35, 7.9, 5.56], [10.27, 2.02, 10.05], [7.87, 8.11, 0.34], [7.59, 7.38, 8.29], [7.4, 5.61, 5.86], [7.04, 9.69, 7.18], [10.02, 7.0, 3.21], [9.8, 2.17, 2.15], [4.0, 9.6, 7.49], [0.94, 1.36, 8.02]]}}, "density": {"method": "The volume that VASP's r²SCAN+rVV10 gave after the learned potential's quench.", "known_error": "It was 4% from the measured density (root mean square) in 45 oxide glasses and dense films.", "g_per_cm3": 8.51}, "thermal_conductivity": {"method": "Calculated by the harmonic theory of Allen and Feldman, in r²SCAN+rVV10 without spin, by our plane-wave PAW DFT code. That relaxed the cell's atoms again at its volume, to 0.003 eV/Å, and found its force constants by perturbation theory, at 500 eV and Γ. They were interpolated to 4×4×4 wavevectors, with the long-ranged forces of the Born charges. A mode's diffusivity sums its couplings to the others by the heat flux, and we gave that sum's delta function a Gaussian's standard deviation of 1.1 meV, which is four spacings of the lower half of the modes. The modes have Bose–Einstein statistics, and the structure is frozen at every temperature. Anharmonicity, the long free paths of sound waves, any electrons' heat and a film's interfaces are left out.", "known_error": "It usually reads low, and it failed its check on films. For about 55 bulk oxide glasses at room temperature, it gave a median 0.8 of the measured value, and 0.65 to 1.1 for eight in ten. About a quarter of those were measured as diffusivities, which we multiplied by our own heat capacities. For 19 oxide and nitride films the median was 0.8 too, but that range was 0.5 to 1.6, and it predicted the changes between one laboratory's films no better than assuming none. In–Zn and In–Ga–Zn oxides read 0.45 to 0.75, and no oxide of Hf or Zr could be checked. Other temperatures are nearly unchecked, and the cold values can be much lower still, as Si₃N₄'s was at 100 K.", "at_300_k_w_per_m_k": 0.827, "along_x_y_and_z_at_300_k_w_per_m_k": [0.829, 0.807, 0.845], "by_temperature_w_per_m_k": {"100 K": 0.407, "150 K": 0.562, "200 K": 0.679, "250 K": 0.765, "300 K": 0.827, "400 K": 0.905, "500 K": 0.949, "600 K": 0.975}}, "dielectric_response": {"method": "Perturbation theory in r²SCAN+rVV10 by our DFT code, on a shifted 2×2×2 mesh, with the ions' part from the harmonic modes at Γ. One soft mode can dominate that part in a cell.", "known_error": "These weren't themselves checked against measurements. In 356 oxide cells both constants were a median 2% above those of a method in VASP, whose static constant erred by about 25% against measured oxides. That one was 1.6 to 1.8 times too high for five of nine films with much La or Zr, and only 0.4 to 0.6 of the four highest measured constants, those of Nb₂O₅, SrTa₂O₆, LaLuO₃ and a bismuth borate.", "electronic_dielectric_constant": 4.23, "static_dielectric_constant": 18.4, "mean_born_charges_e": {"Ga": 3.15, "Hf": 4.97, "O": -2.4}}, "run_times": ["r²SCAN+rVV10 relaxation, perturbation theory with a field and Allen–Feldman sums in our DFT code (97 atoms): 699 s on 16 vCPUs (AMD EPYC)."]}